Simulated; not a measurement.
{"property": "core-level binding energies and their shifts (XPS)", "surface": "fluorinated anatase TiO₂(101), with 5.2 terminal F and 5.2 bridging F per nm²", "species": "MeOH (methanol), adsorbed whole. Its O is bonded to 1 Ti of the surface. It donates 1 hydrogen bond.", "structure_from": "r²SCAN+rVV10 in our DFT code relaxed it, after a search with a learned potential. It's the lowest structure found in which the adsorbate stays whole, and its reactions, which may lead lower, weren't searched for. In that functional it lies at -0.61 eV from the clean slab and the free adsorbate.", "series": ["Core levels after adsorption of water and the alcohols, ROH, on fluorinated anatase TiO₂(101), with 5.2 terminal F and 5.2 bridging F per nm², changing the group R", "Core levels after adsorption of MeOH on fluorinated crystalline oxides, changing the oxide"], "slab": "The slab was cut from the bulk crystal, with 4 corrugated layers, of which the lowest is held. Some of the top layer's O were each exchanged for two F, at places that were sought with the learned potential PET-MAD and ranked in r²SCAN+rVV10. Its back has the same ending, which is held too. Here its cell has 24 F, 48 Ti, 85 O, C and 4 H in all, on 1.16 nm², which makes 0.86 of the added species per nm².", "definition": "A binding energy is the energy that takes one electron out of that atom's core shell, with the other electrons relaxed and the nuclei held, as in the main line of an X-ray photoelectron spectrum (XPS). It counts from the clean face's vacuum level, with the substrate's own lines held where they are on the clean face, as spectra are aligned in practice. A measured spectrum counts from the sample's Fermi level, and so lies several eV lower, so it's the distances between the lines here, the substrate's included, that compare with one. A shift is this line less the other, so that a positive one is a higher binding energy. Its initial-state part is the change in the depth of the shell's Kohn–Sham level without a hole, and its final-state part is the rest, which is negative where the hole is better screened. Satellites, multiplets and vibrations are left out.", "method": "Plane-wave PAW DFT in VASP 6.6.1, in r²SCAN, HSE06 and PBEsol, all on that one structure, with a cutoff of 450 eV, real-space projectors, Gaussian smearing of 0.05 eV, the Γ point, and the Coulomb kernel cut off across the vacuum. The PAW files are F, Ti_sv, O, C and H. Each energy is the difference of two self-consistent total energies, with and without the hole (ΔSCF). The hole is spherical and has no spin, and the rest of the core is frozen. The runs have no spin. The electron leaves the slab. Our own classical correction turns the thin slab, with a hole in every cell, into a thick solid with one hole. It treats the hole as a charge in a layered dielectric (after Komsa and Pasquarello, Phys. Rev. Lett. 110, 095505, 2013), whose permittivity is the slab's own answer to a field in r²SCAN. With a hole the bands' fillings are held, with few or no empty bands, so VASP's warnings of too few bands and of their order are expected. The energy is minimised until a step gains under 3 meV, or for at most 16 steps (twice, if those still gain over 30), in PBEsol from the ground state's orbitals, and then in each other functional from the last one's. That aims at the state which grows out of the ground state, though where the hole pulls an empty level down, electrons can drift into it. Charges are Bader's, from critic2, and count the hole's own. They're only a rough guide to a shift, since a hole makes its atom's basin swell, and the border between two atoms of one element moves easily. So a species' gain of Bader electrons overstates what the hole draws from the slab, most of all where its atom is bonded to the surface. A bond here is a distance within about 0.4 Å of the sum of two covalent radii.", "scale": "The calculation gives only differences, so each functional is made to match one measured line of each element, which no shift depends on: O 1s at 539.9 eV in H2O gas (as given by Ozaki et al., 2016); C 1s at 290.84 eV in CH4 gas (as given by Wang and Chong, 2025); Ti 2p3/2 at 453.8 eV from the Fermi level in titanium (as given by the X-Ray Data Booklet), with HSE06 made to match r²SCAN on TiCl4 gas instead. ", "known_errors": "Our lab check was on OH, water and small molecules on oxides, half of them on TiO₂. r²SCAN missed 14 measured shifts between two lines of one element in one sample by 0.30 eV on average, or 11% of their mean size (HSE06 by 0.31 eV and PBEsol by 0.29 eV), and by 1.1 at most, and had the right sign in 14 of the 14 of 0.2 eV or more. It missed 4 distances between lines of unlike elements by 0.34 eV on average, or 0.16% (HSE06 by 0.26 eV and PBEsol by 0.53 eV), and by 0.5 at most. That met our own marks. It had no case like this one, with such a species on this sort of substrate, so these values' errors may be larger. A transition metal's own line in a compound is less sure: r²SCAN missed 6 measured shifts of Ti, Cr, Fe and Co between gases by 0.45 eV on average, or 18% (HSE06 by 0.30 eV). The scale of Ti is set in a metallic crystal, and carries over to other materials less well. On such scales r²SCAN's binding energies of gases were off from measurements by -0.1 to +0.1 eV for Sn, -1.2 to -0.3 eV for Ti, -1.1 to -0.3 eV for Cr, +0.3 to +0.4 eV for Fe and +0.2 to +0.9 eV for Co (at most 0.3%), and no other element was tested. A distance between such a line and another element's has that error too, and shifts between like compounds should be surer. On the molecules by which we chose the PAW files, r²SCAN's shifts differed on average from those of all-electron PySCF, whose whole core relaxes, by 0.03 eV for O (2%; 8 molecules; 0.05 eV in the final-state part alone), 0.05 eV for C (1%; 10 molecules; 0.03 eV in the final-state part alone) and 0.09 eV for Ti (3%; 3 molecules; 0.10 eV in the final-state part alone). In tests on a few insulators and semiconductors, a line moved by 0.03 eV on average and 0.16 at most with the holes twice as far apart, at the same coverage (21 holes, in PBEsol); by 0.03 eV on average and 0.10 at most with a thicker slab (9 holes, in PBEsol); by 0.01 eV on average and 0.08 at most with a finer k-mesh (15 holes, in PBEsol); by 0.03 eV on average and 0.13 at most with a cutoff of 600 eV and exact projectors (9 holes, in r²SCAN). Between our thin slabs of one compound, the distance of the substrate's own lines from each other varies by up to about 0.4 eV (0.7 in SrTiO₃). No shift of a surface species from a free molecule was checked against measurements, and such a one also has the error of the face's vacuum level. The lines are for this coverage, and include the field of the species in the other cells. In three PBEsol tests outside metals, a quarter of the coverage moved a line by 0.14 to 0.37 eV, or 14 to 27% of the species' change to the vacuum level. A line also depends on its structure: bonds 0.02 Å shorter moved one molecule's Hf 4f by 0.22 eV.", "substrate": {"about": "Its own lines are of a hole on one atom near the clean slab's middle, which is only 8 Å under its outermost atoms, moved by their initial-state shifts to the mean of that element's atoms there.", "binding_energy_eV": {"Ti 2p3/2": {"r²SCAN": 465.16, "HSE06": 465.6, "PBEsol": 464.58}, "O 1s": {"r²SCAN": 537.34, "HSE06": 537.54, "PBEsol": 537.26}}, "electronic_permittivity_in_the_slab's_middle_in_r²SCAN": 6.1, "change_of_the_vacuum_level_from_the_clean_face's_in_r²SCAN_eV": -0.88}, "lines": [{"line": "O 1s", "atom": "O1", "which_is": "O in MeOH, bonded to H and C, and to Ti of the surface", "atoms_like_it_with_itself": 1, "bond_lengths_ang": {"H": [0.98], "C": [1.44], "surface Ti": [2.18]}, "hydrogen_bonds": ["donated to F, 1.76 Å from the H"], "height_over_the_clean_face's_outermost_heavy_atom_ang": 0.1, "binding_energy_eV": {"r²SCAN": 539.89, "HSE06": 540.01, "PBEsol": 539.8}, "shifts": [{"from": "the substrate's own line", "eV": {"r²SCAN": 2.55, "HSE06": 2.47, "PBEsol": 2.55}, "initial-state_part_in_r²SCAN_eV": 0.56, "final-state_part_in_r²SCAN_eV": 1.99}, {"from": "free MeOH's O bonded to H and C", "eV": {"r²SCAN": 0.79, "HSE06": 0.91, "PBEsol": 0.63}, "initial-state_part_in_r²SCAN_eV": 3.08, "final-state_part_in_r²SCAN_eV": -2.29}], "in_r²SCAN": {"bader_charge_without_and_with_the_hole_e": [-1.18, -0.75], "species'_gain_of_bader_electrons_with_the_hole": 0.21, "correction_for_the_hole's_images_already_included_eV": 3.55}}, {"line": "C 1s", "atom": "C2", "which_is": "C in MeOH, bonded to 3 H and O", "atoms_like_it_with_itself": 1, "bond_lengths_ang": {"H": [1.09, 1.09, 1.09], "O": [1.44]}, "height_over_the_clean_face's_outermost_heavy_atom_ang": 1.3, "binding_energy_eV": {"r²SCAN": 292.95, "HSE06": 293.08, "PBEsol": 292.78}, "shifts": [{"from": "free MeOH's C bonded to 3 H and O", "eV": {"r²SCAN": 0.45, "HSE06": 0.55, "PBEsol": 0.3}, "initial-state_part_in_r²SCAN_eV": 1.94, "final-state_part_in_r²SCAN_eV": -1.49}], "in_r²SCAN": {"bader_charge_without_and_with_the_hole_e": [0.42, -0.59], "species'_gain_of_bader_electrons_with_the_hole": 0.15, "correction_for_the_hole's_images_already_included_eV": 3.74}}, {"line": "Ti 2p3/2", "atom": "Ti3", "which_is": "surface Ti bonded to 2 F and 4 O, and to O of the species", "atoms_like_it_with_itself": 1, "bond_lengths_ang": {"F": [1.76, 1.96], "O": [1.89, 2.07, 2.1, 2.23], "species O": [2.18]}, "height_over_the_clean_face's_outermost_heavy_atom_ang": -1.5, "doubt": "The functionals differ by over 1 eV, which is far more than usual.", "binding_energy_eV": {"r²SCAN": 465.87, "HSE06": 466.31, "PBEsol": 465.27}, "shifts": [{"from": "the substrate's own line", "eV": {"r²SCAN": 0.71, "HSE06": 0.71, "PBEsol": 0.69}, "initial-state_part_in_r²SCAN_eV": 0.42, "final-state_part_in_r²SCAN_eV": 0.29}], "in_r²SCAN": {"bader_charge_without_and_with_the_hole_e": [2.38, 2.17], "correction_for_the_hole's_images_already_included_eV": 3.25}}], "agreement_of_the_functionals": {"shifts_whose_sign_they_agree_on": 4, "shifts_whose_sign_they_disagree_on": 0, "their_mean_span": "0.16 eV, or 14% of the shifts' mean size"}, "clean_face's_top_atoms'_binding_energies_in_r²SCAN_eV": ["Ti bonded to 2 F and 4 O, 1.7 Å deep: 465.72", "O bonded to 3 Ti, 2.0 Å deep: 537.49", "Ti bonded to 5 O and F, 2.8 Å deep: 465.37", "O bonded to 3 Ti, 2.5 Å deep: 537.62", "O bonded to 3 Ti, 3.4 Å deep: 537.31"], "structure": {"about": "In Å, with z along the outward normal. The atoms with lines are numbered, and the rest of the species and the slab's nearest atoms follow.", "cell_ang": [[11.325, 0.0, 0.0], [0.0, 10.247, 0.0], [0.0, 0.0, 27.0]], "atoms": ["O1 0.00 0.00 0.00", "C2 0.54 0.49 1.25", "Ti3 1.24 -0.92 -1.54", "H -0.27 0.91 1.83", "H 1.03 -0.32 1.78", "H 1.26 1.27 1.00", "H -0.78 -0.55 0.19", "F -2.33 -1.32 -0.11", "F 1.70 -1.86 -0.12", "O -0.54 -1.28 -2.07", "F 1.84 0.93 -1.23", "O 3.21 -1.21 -2.12", "O 1.33 -2.73 -2.59", "O 1.28 0.20 -3.47", "F -2.47 0.95 -1.22", "Ti -2.50 -0.96 -1.87", "Ti -0.51 -3.09 -2.85", "Ti 3.18 -3.03 -2.84", "F -0.50 3.74 -0.07", "Ti 1.41 2.02 -2.87", "F 3.26 3.73 -0.12", "O -0.48 2.33 -2.53"]}, "run_times": ["the ground state of a slab in VASP, in PBEsol and then r²SCAN and then HSE06, with its answer to a field (162 atoms): 4,916 s on 16 vCPUs (AMD EPYC).", "a core hole of a slab in VASP, in PBEsol and then r²SCAN and then HSE06, 3 runs (162 atoms): 2,489 to 3,137 s each on 16 vCPUs (AMD EPYC, Intel Xeon)."]}